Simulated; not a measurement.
{"formula": "La6Co2Al", "space_group": "Immm", "property": "Bader charges", "method": {"name": "r²SCAN, with Bader's analysis of the density", "program": "our DFT code", "known_error": "In our tests on over 100 crystals, our DFT code's and VASP's mean charges of an element differed by 0.01 e in the median, and by about 0.3 e at most, in perchlorates, where our DFT code's match a calculation with all the electrons."}, "notes": ["Sites are numbered by element in the order of the structure's list, and are given only where an element's atoms differ by 0.05 e or more.", "A Bader charge is not an oxidation state: in a salt it's usually smaller, and in an alloy it also counts how the atoms share the space.", "Our own script averages the atoms' charges, and gives any maximum of the density on a bond between two like atoms of a non-metal or metalloid to those atoms.", "Electrons between the atoms, as in an electride, count as an atom's unless the density has a maximum there.", "The remaining notes are on the crystal's structure and ground state.", "r²SCAN puts the magnetic metals Cr, Fe and Co too low in energy beside many of their compounds, so one that has been made can seem unstable, most of all where that element is among its competing phases."], "values": {"mean_charges_e": {"La": 0.72, "Co": -1.53, "Al": -1.24}, "charges_of_unlike_sites_e": {"La1": 0.49, "La2": 0.78, "La3": 0.88, "Co1": -1.61, "Co2": -1.45, "Al1": -1.68, "Al2": -0.81}, "mean_basin_volumes_Å3": {"La": 29.0, "Co": 23.4, "Al": 33.9}}, "structure": {"cell": {"a": 9.344, "b": 10.309, "c": 10.584}, "sites": [["La", "8l", 0, 0.3026, 0.225], ["La", "8m", 0.186, 0, 0.168], ["La", "8n", 0.2994, 0.3294, 0], ["Co", "4g", 0, 0.2393, 0], ["Co", "4i", 0, 0, 0.3462], ["Al", "2b", 0, 0.5, 0.5], ["Al", "2d", 0.5, 0, 0.5]], "relaxed_in": "r²SCAN", "starting_structure": "a calculated one from the Alexandria database"}, "ground_state": {"method": "r²SCAN", "program": "our DFT code", "energy_above_hull_meV_per_atom": 28, "magnetic_order": "none"}, "run_times": {"this_property": ["Our DFT code, r²SCAN single point with Bader charges (18 atoms, 192 k-points): 39 s on 16 vCPUs (AMD EPYC)."]}}